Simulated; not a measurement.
{"formula": "ScSe5", "space_group": "Cmcm", "property": "surface energy and work function", "of": {"face": "(0 2 1)", "termination": "half a plane of Se, with Se at 0.70 Å beneath it as cut"}, "method": {"name": "r²SCAN+rVV10 on a slab", "program": "dft", "known_error": "In our r²SCAN tests, work functions were 0.2 eV too low on average and up to 0.7 (37 faces of 16 crystals), and five elements' mean surface energies within 21% of measurement; compounds' are untested."}, "notes": ["The surface stress is rough: in our test on one face of a metal, it went from 0.8 to 1.9 N/m with the mesh and the thickness.", "Layers, chains or molecules can stay where the learned potential left them, with forces under the limit, so the outer atoms' moves are unsure.", "The cut leaves half of one plane on each side, and a face that ends in a whole plane can have very different values.", "The cut breaks 4.0 Se–Se (2.53 Å) bonds per nm², for the two new faces together.", "The slab is bare and stoichiometric. A learned potential (PET-OMat) chose its cut and starting positions, from which r²SCAN+rVV10 relaxed it. A reconstruction may have been missed, and no other thickness was tried."], "values": {"surface_energy_J_per_m2": 0.33, "work_function_eV": 5.09, "tensile_surface_stress_averaged_over_directions_N_per_m": -0.6, "outer_atoms_move_out_from_slab_middle_A": {"Se": -0.28}}, "structure": {"cell": {"a": 3.52, "b": 14.296, "c": 12.259}, "sites": [["Sc", "4c", 0, 0.1765, 0.25], ["Se", "4c", 0, 0.82, 0.25], ["Se", "8f", 0, 0.2835, 0.0632], ["Se", "8f", 0, 0.449, 0.6554]], "relaxed_in": "r²SCAN+rVV10", "starting_structure": "a calculated one from the Alexandria database", "slab": {"atoms": 24, "thickness_A": 12.4, "surface_cell": {"a": 3.52, "b": 14.3, "gamma": 82.9}}}, "ground_state": {"method": "r²SCAN+rVV10", "program": "dft", "energy_above_hull_meV_per_atom": 128, "magnetic_order": "none"}, "notes_on_the_results": {"notes": ["Another cut of this face gives 0.36 J/m²."]}, "run_times": {"this_property": ["The learned potential PET-OMat, first guess at the structure, which DFT may not use (12 atoms): 11 s on 4 vCPUs (AMD EPYC).", "The learned potential PET-OMat, screening and relaxations of candidate slabs, 3 runs (at most 112 atoms): from 34 s (1 face) to 9.3 min (14 faces) on 16 vCPUs, summing to 12 min.", "r²SCAN+rVV10 relaxation in a fixed cell, 4 runs (24 atoms, cell with vacuum): from 25 s (33 k-points, 6 steps) to 2.3 min (55 k-points, 14 steps) on 16 vCPUs (AMD EPYC), summing to 6.2 min.", "r²SCAN+rVV10 single point, 7 runs: from 21 s (24 atoms, 80 k-points, cell with vacuum) to 53 s (24 atoms, 64 k-points, cell with vacuum) on 16 vCPUs (AMD EPYC), summing to 4.7 min.", "Together these used 6.1 vCPU-hours.", "These runs were for 4 cuts of its faces together."]}}